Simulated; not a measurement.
{"formula": "Tl2Ca3O6", "space_group": "Pbam", "property": "elastic stiffness", "method": {"name": "r²SCAN, from the stresses under strains of about 1% with the atoms relaxed, at 0 K", "program": "dft", "known_error": "In our tests of r²SCAN on semiconductors and insulators without moments, the bulk modulus was typically 6% from the measured one (167 crystals), and the shear modulus 4%, mostly too high (57)."}, "notes": ["The constants are the independent ones, in Voigt's notation, with x along a and y in the plane of a and b.", "The first three moduli are a polycrystal's, as Hill's means of Reuss's and Voigt's bounds, and they give the sound speeds and the Debye temperature. The hydrostatic bulk modulus is a single crystal's, in the limit of zero pressure. The minimum conductivity is Cahill's estimate of what vibrations alone would carry in the same solid fully disordered, at high temperature, and isn't the crystal's.", "An elastically stable crystal can still have unstable vibrations.", "The values leave out spin–orbit coupling."], "structure": {"cell": {"a": 11.266, "b": 16.521, "c": 3.337}, "sites": [["Tl", "4g", 0.0851, 0.1481, 0], ["Tl", "4g", 0.1348, 0.5454, 0], ["Ca", "4h", 0.1036, 0.3539, 0.5], ["Ca", "4h", 0.1339, 0.9595, 0.5], ["Ca", "4h", 0.1717, 0.7256, 0.5], ["O", "2a", 0, 0, 0], ["O", "2d", 0, 0.5, 0.5], ["O", "4g", 0.0535, 0.6599, 0], ["O", "4g", 0.191, 0.2613, 0], ["O", "4g", 0.2188, 0.4321, 0], ["O", "4h", 0.0421, 0.8333, 0.5], ["O", "4h", 0.2156, 0.0956, 0.5]], "relaxed_in": "r²SCAN", "starting_structure": "a measured one from the Crystallography Open Database"}, "values": {"bulk_modulus_GPa": 112, "shear_modulus_GPa": 49.2, "young_modulus_GPa": 129, "poisson_ratio": 0.31, "elastically_stable": true, "elastic_constants_GPa": {"C11": 194, "C12": 81.6, "C13": 66.8, "C22": 169, "C23": 66.7, "C33": 220, "C44": 29.6, "C55": 52.1, "C66": 51.8}, "density_g_per_cm3": 6.68, "hydrostatic_bulk_modulus_GPa": 112, "bulk_modulus_bounds_GPa": [112, 113], "shear_modulus_bounds_GPa": [47.1, 51.2], "universal_anisotropy_index": 0.45, "bulk_over_shear_modulus": 2.28, "young_moduli_along_x_y_z_GPa": [149, 127, 186], "linear_compressibilities_along_x_y_z_per_TPa": [2.75, 3.55, 2.64], "longitudinal_sound_speed_km_per_s": 5.16, "transverse_sound_speed_km_per_s": 2.71, "mean_sound_speed_km_per_s": 3.03, "debye_temperature_K": 374, "minimum_lattice_thermal_conductivity_W_per_m_K": 1.0}, "ground_state": {"method": "r²SCAN", "program": "dft", "energy_above_hull_meV_per_atom": 0, "magnetic_order": "none"}, "notes_on_the_results": {"notes": ["The remaining notes are on the crystal's structure and ground state.", "At its size, the gap in r²SCAN is typically 20 to 40% too narrow, by our tests, and can be under half the real one."]}, "run_times": {"this_property": ["r²SCAN relaxation in a fixed cell for the elastic constants, 7 runs (44 atoms, 40 k-points): from 81 s (4 steps) to 3.0 min (6 steps) on 4 vCPUs, summing to 14 min."]}}